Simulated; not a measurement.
{"formula": "BaMnB2O5", "space_group": "P2_1/c", "property": "surface energy and band edges", "of": {"face": "(0 0 1)", "termination": "Mn, with O at 0.28 Å beneath it as cut"}, "method": {"name": "r²SCAN+U (U = 1.7 eV on Mn) on a slab, with HSE06 for the band edges that are marked so", "program": "dft", "known_error": "Magnets with a gap are untested, and on ten faces of other crystals ionisation energies were on average 0.8 eV too low in r²SCAN and 0.4 eV off in HSE06, and up to 1.7 and 1.1 too low. No slab in those tests had a U."}, "notes": ["The slab was started in the crystal's magnetic order, and no other was tried at the face.", "The band edges are the crystal's own, and leave out the face's states in the gap.", "The moments are sizes, for each element's outermost atoms, however deep those lie. Each is within a sphere whose radius is about 0.4 of its atom's shortest bond, so a change in that bond at the face changes the value by that alone.", "The cut breaks 11.1 Ba–O (2.77 to 2.89 Å) and 5.6 Mn–O (2.08 to 2.14 Å) bonds per nm², for the two new faces together.", "With a U, the d or f electrons at a face may have several states, and no other was sought.", "The slab is bare and stoichiometric. A learned potential (PET-OMat) chose its cut and starting positions, from which r²SCAN+U relaxed it, with its middle held. A reconstruction may have been missed.", "The remaining notes are on the crystal's structure and ground state.", "In our tests on oxides of divalent Mn or Ni, the gap in r²SCAN with a U was mostly too narrow, by up to 1.8 eV.", "r²SCAN+U can choose the wrong magnetic order, or give one to a crystal that really has none."], "values": {"surface_energy_J_per_m2": 0.71, "ionisation_energy_eV": 4.67, "electron_affinity_eV": 1.43, "ionisation_energy_hse06_eV": 5.34, "electron_affinity_hse06_eV": 1.07, "gap_at_face_eV": 2.4, "filled_surface_states_above_valence_top_eV": 0.34, "empty_surface_states_below_conduction_bottom_eV": 0.5, "tensile_surface_stress_averaged_over_directions_N_per_m": 0.3, "outer_atoms_move_out_from_slab_middle_A": {"Mn": -0.39}, "moment_within_spheres_of_topmost_atoms_μB": {"Mn": 3.81}, "their_moment_within_spheres_in_the_crystal_μB": {"Mn": 4.13}}, "structure": {"cell": {"a": 8.294, "b": 8.668, "c": 6.524, "beta": 92.74}, "sites": [["Ba", "4e", 0.1493, 0.0804, 0.224], ["Mn", "4e", 0.4681, 0.6882, 0.4702], ["B", "4e", 0.1792, 0.7171, 0.146], ["B", "4e", 0.2955, 0.0509, 0.6985], ["O", "4e", 0.0455, 0.7019, 0.594], ["O", "4e", 0.1737, 0.5538, 0.1233], ["O", "4e", 0.3232, 0.7183, 0.7188], ["O", "4e", 0.3305, 0.1693, 0.5724], ["O", "4e", 0.3608, 0.0299, 0.8906]], "relaxed_in": "r²SCAN+U (U = 1.7 eV on Mn)", "starting_structure": "a calculated one from the Materials Cloud three-dimensional crystals database, as copied in the data set Massive Atomic Diversity", "slab": {"atoms": 108, "thickness_A": 19.5, "surface_cell": {"a": 8.29, "b": 8.67, "gamma": 90.0}}}, "ground_state": {"method": "r²SCAN+U", "program": "dft", "energy_above_hull_meV_per_atom": 0, "magnetic_order": "antiferromagnetic"}, "run_times": {"this_property": ["The learned potential PET-OMat, first guess at the structure, which DFT may not use (36 atoms): 10 s on 4 vCPUs (AMD EPYC).", "The learned potential PET-OMat, screening and relaxations of candidate slabs, 4 runs: from 1.9 min (at most 96 atoms, 1 face) to 20 min (at most 200 atoms, 8 faces) on 16 vCPUs (AMD EPYC), summing to 34 min.", "r²SCAN+U relaxation in a fixed cell, 6 runs (spin-polarised, cell with vacuum): from 51 s (72 atoms, 4 k-points, 7 steps) to 4.8 min (180 atoms, 4 k-points, 8 steps) on 16 vCPUs (AMD EPYC), summing to 12 min.", "r²SCAN+U single point, 12 runs (spin-polarised): from 18 s (36 atoms, 24 k-points) to 2.9 min (180 atoms, 4 k-points, cell with vacuum) on 16 vCPUs (AMD EPYC), summing to 13 min.", "r²SCAN+U single point with band energies, 5 runs (spin-polarised): from 11 s (36 atoms, 12 k-points, bands at 1 k-point) to 7.1 min (180 atoms, 4 k-points, bands at 14 k-points, cell with vacuum) on 16 vCPUs (AMD EPYC), summing to 15 min.", "HSE06 single point with band energies (36 atoms, 12 k-points, bands at 1 k-point, spin-polarised): 29 s on 16 vCPUs (AMD EPYC).", "HSE06 single point, 3 runs (4 k-points, spin-polarised, cell with vacuum): from 2.5 min (72 atoms) to 8.5 min (108 atoms) on 16 vCPUs (AMD EPYC), summing to 14 min.", "Together these used 24 vCPU-hours.", "These runs were for 3 cuts of its faces together."]}}